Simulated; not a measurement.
{"series": "Gases through graphene with no defect", "what_changes": "the gas", "about": "These values are gathered from the members' own records, and the series may have further members that aren't given here. A pair of members is compared in the methods that have both. The methods disagree on it if two put it in opposite orders, each by more than any stated margin, and it's otherwise too close to tell if one is within that margin. Signs are counted likewise. A percentage is null where the mean size is within the margin. Agreement between methods doesn't show that they're right.", "quantities": [{"quantity": "the highest saddle on the lowest way through that was found, over the free gas and the empty sheet (negative where it's no barrier to a molecule that comes from the gas), in eV", "methods_and_checks": ["Plane-wave PAW DFT in VASP 6.6.1, on a neutral, free-standing sheet. r²SCAN+rVV10 (in TaS₂ and NbS₂, rev-vdW-DF2) relaxed the minima and paths, which the learned potential PET-MAD-S 1.6 proposed, and the other functionals are single points at its structures. Energies are static, with no zero-point terms. This kind missed four of its five marks against measurements, in r²SCAN+rVV10, one of them only for want of two rates. The barriers out of bilayer silica's cage for Ar, Kr and Xe are 1% under, 11% over and 22% over those that we infer from release temperatures on Ru (Zhong et al., Adv. Funct. Mater. 29, 1806583), so their rise from Ar to Xe is 57% too steep. Ten wells on graphene are 19% deeper in all than values scaled from graphite's, and neon's twice as deep. Three wells' heights are within 4%. Of twelve measured limits on rates through perfect sheets, ten are met, and for two we have no rate. We found no measured barrier for a known vacancy, boundary or hole, so those are unchecked. The search can miss a lower path or minimum. Eight random cases were searched again, harder and from another seed: seven gave the same within 2 meV, and one a top 16% higher. In cells 1.8 times as large, three cases on graphene and h-BN had tops and wells within 7%. The other functionals are at the main one's lattice constant, so part of their spread is strain. In graphene and h-BN, RPBE gains about 0.8 eV for each Å by which the sheet's bonds lengthen in all, which can be most of a low barrier, and rev-vdW-DF2 a third of that. On the chalcogenides that turns the relaxations' noise into up to 0.01 eV, or all of helium's well. "], "members": [{"member": "H₂", "note": "There is no barrier to give, as the learned potential found no way on which the gas came through whole and left the sheet's atoms in their places. DFT didn't test that."}, {"member": "He", "r²SCAN+rVV10": 10.39, "HSE06+D3(BJ)": 10.33, "rev-vdW-DF2": 10.26, "RPBE+D3(0)": 10.64}, {"member": "CH₄", "note": "There is no barrier to give, as the learned potential found no way on which the gas came through whole and left the sheet's atoms in their places. DFT didn't test that."}, {"member": "Ne", "r²SCAN+rVV10": 15.58, "HSE06+D3(BJ)": 16.29, "rev-vdW-DF2": 15.1, "RPBE+D3(0)": 15.06}, {"member": "CO", "note": "There is no barrier to give, as the learned potential found no way on which the gas came through whole and left the sheet's atoms in their places. DFT didn't test that."}, {"member": "N₂", "note": "The gas bonds to the opening on its way, so it may stay there, and block it or react further, instead of passing. The search met a minimum in which the gas has bonded to the sheet, 6.57 eV over the free gas in r²SCAN+rVV10, which includes any change in the sheet's own form.", "r²SCAN+rVV10": 7.74, "HSE06+D3(BJ)": 7.89, "rev-vdW-DF2": 7.26, "RPBE+D3(0)": 7.67}, {"member": "O₂", "note": "There is no barrier to give, as the learned potential found no way on which the gas came through whole and left the sheet's atoms in their places. DFT didn't test that. The search met a minimum in which the gas has broken, 0.49 eV over the free gas in r²SCAN+rVV10, which includes any change in the sheet's own form. The barrier to that wasn't calculated."}, {"member": "Ar", "r²SCAN+rVV10": 18.95, "HSE06+D3(BJ)": 19.61, "rev-vdW-DF2": 17.93, "RPBE+D3(0)": 17.87}, {"member": "Kr", "r²SCAN+rVV10": 19.45, "HSE06+D3(BJ)": 20.18, "rev-vdW-DF2": 18.55, "RPBE+D3(0)": 18.44}, {"member": "Xe", "r²SCAN+rVV10": 20.22, "HSE06+D3(BJ)": 20.86, "rev-vdW-DF2": 19.12, "RPBE+D3(0)": 19.05}], "agreement": {"margin": 0.05, "all methods": {"on_each_member's_sign": {"agree": 6, "disagree": 0}, "on_each_pair's_order": {"agree": 15, "disagree": 0}}, "HSE06+D3(BJ) against r²SCAN+rVV10": {"on_each_member's_sign": {"agree": 6, "disagree": 0}, "on_each_pair's_order": {"agree": 15, "disagree": 0}, "mean_difference": 0.472, "mean_absolute_difference_as_percent_of_the_mean_size": 3.2, "mean_absolute_difference_in_changes_between_members_as_percent_of_their_mean_size": 6.1}, "rev-vdW-DF2 against r²SCAN+rVV10": {"on_each_member's_sign": {"agree": 6, "disagree": 0}, "on_each_pair's_order": {"agree": 15, "disagree": 0}, "mean_difference": -0.685, "mean_absolute_difference_as_percent_of_the_mean_size": 4.5, "mean_absolute_difference_in_changes_between_members_as_percent_of_their_mean_size": 7.4}, "RPBE+D3(0) against r²SCAN+rVV10": {"on_each_member's_sign": {"agree": 6, "disagree": 0}, "on_each_pair's_order": {"agree": 15, "disagree": 0}, "mean_difference": -0.6, "mean_absolute_difference_as_percent_of_the_mean_size": 4.4, "mean_absolute_difference_in_changes_between_members_as_percent_of_their_mean_size": 11.4}}}, {"quantity": "the lowest unbonded minimum that was found at the opening before any hump of the way through, from above, over the free gas and the empty sheet (negative where it binds), in eV", "methods_and_checks": ["Plane-wave PAW DFT in VASP 6.6.1, on a neutral, free-standing sheet. r²SCAN+rVV10 (in TaS₂ and NbS₂, rev-vdW-DF2) relaxed the minima and paths, which the learned potential PET-MAD-S 1.6 proposed, and the other functionals are single points at its structures. Energies are static, with no zero-point terms. This kind missed four of its five marks against measurements, in r²SCAN+rVV10, one of them only for want of two rates. The barriers out of bilayer silica's cage for Ar, Kr and Xe are 1% under, 11% over and 22% over those that we infer from release temperatures on Ru (Zhong et al., Adv. Funct. Mater. 29, 1806583), so their rise from Ar to Xe is 57% too steep. Ten wells on graphene are 19% deeper in all than values scaled from graphite's, and neon's twice as deep. Three wells' heights are within 4%. Of twelve measured limits on rates through perfect sheets, ten are met, and for two we have no rate. We found no measured barrier for a known vacancy, boundary or hole, so those are unchecked. The search can miss a lower path or minimum. Eight random cases were searched again, harder and from another seed: seven gave the same within 2 meV, and one a top 16% higher. In cells 1.8 times as large, three cases on graphene and h-BN had tops and wells within 7%. The other functionals are at the main one's lattice constant, so part of their spread is strain. In graphene and h-BN, RPBE gains about 0.8 eV for each Å by which the sheet's bonds lengthen in all, which can be most of a low barrier, and rev-vdW-DF2 a third of that. On the chalcogenides that turns the relaxations' noise into up to 0.01 eV, or all of helium's well. "], "members": [{"member": "H₂", "r²SCAN+rVV10": -0.047, "HSE06+D3(BJ)": -0.062, "rev-vdW-DF2": -0.057, "RPBE+D3(0)": -0.064}, {"member": "He", "r²SCAN+rVV10": -0.018, "HSE06+D3(BJ)": -0.022, "rev-vdW-DF2": -0.024, "RPBE+D3(0)": -0.028}, {"member": "CH₄", "r²SCAN+rVV10": -0.137, "HSE06+D3(BJ)": -0.144, "rev-vdW-DF2": -0.136, "RPBE+D3(0)": -0.141}, {"member": "Ne", "r²SCAN+rVV10": -0.059, "HSE06+D3(BJ)": -0.03, "rev-vdW-DF2": -0.038, "RPBE+D3(0)": -0.034}, {"member": "CO", "r²SCAN+rVV10": -0.13, "HSE06+D3(BJ)": -0.136, "rev-vdW-DF2": -0.126, "RPBE+D3(0)": -0.127}, {"member": "N₂", "r²SCAN+rVV10": -0.121, "HSE06+D3(BJ)": -0.122, "rev-vdW-DF2": -0.117, "RPBE+D3(0)": -0.118}, {"member": "O₂", "r²SCAN+rVV10": -0.128, "HSE06+D3(BJ)": -0.089, "rev-vdW-DF2": -0.121, "RPBE+D3(0)": -0.099}, {"member": "Ar", "r²SCAN+rVV10": -0.102, "HSE06+D3(BJ)": -0.1, "rev-vdW-DF2": -0.096, "RPBE+D3(0)": -0.086}, {"member": "Kr", "r²SCAN+rVV10": -0.123, "HSE06+D3(BJ)": -0.137, "rev-vdW-DF2": -0.119, "RPBE+D3(0)": -0.112}, {"member": "Xe", "r²SCAN+rVV10": -0.154, "HSE06+D3(BJ)": -0.196, "rev-vdW-DF2": -0.152, "RPBE+D3(0)": -0.145}], "agreement": {"margin": 0.02, "all methods": {"on_each_member's_sign": {"agree": 9, "disagree": 0, "too_close_to_tell": 1}, "on_each_pair's_order": {"agree": 29, "disagree": 0, "too_close_to_tell": 16}}, "HSE06+D3(BJ) against r²SCAN+rVV10": {"on_each_member's_sign": {"agree": 9, "disagree": 0, "too_close_to_tell": 1}, "on_each_pair's_order": {"agree": 30, "disagree": 0, "too_close_to_tell": 15}, "mean_difference": -0.0019, "mean_absolute_difference_as_percent_of_the_mean_size": 15.6, "mean_absolute_difference_in_changes_between_members_as_percent_of_their_mean_size": 49.7}, "rev-vdW-DF2 against r²SCAN+rVV10": {"on_each_member's_sign": {"agree": 9, "disagree": 0, "too_close_to_tell": 1}, "on_each_pair's_order": {"agree": 31, "disagree": 0, "too_close_to_tell": 14}, "mean_difference": 0.0033, "mean_absolute_difference_as_percent_of_the_mean_size": 6.4, "mean_absolute_difference_in_changes_between_members_as_percent_of_their_mean_size": 17.5}, "RPBE+D3(0) against r²SCAN+rVV10": {"on_each_member's_sign": {"agree": 9, "disagree": 0, "too_close_to_tell": 1}, "on_each_pair's_order": {"agree": 29, "disagree": 0, "too_close_to_tell": 16}, "mean_difference": 0.0065, "mean_absolute_difference_as_percent_of_the_mean_size": 12.5, "mean_absolute_difference_in_changes_between_members_as_percent_of_their_mean_size": 34.5}}}]}